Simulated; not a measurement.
{"formula": "La3Al2RhO9", "space_group": "P-3m1", "property": "Bader charges", "method": {"name": "r²SCAN, with Bader's analysis of the density", "program": "our DFT code", "known_error": "In our tests on over 100 crystals, our DFT code's and VASP's mean charges of an element differed by 0.01 e in the median, and by about 0.3 e at most, in perchlorates, where our DFT code's match a calculation with all the electrons."}, "notes": ["Sites are numbered by element in the order of the structure's list, and are given only where an element's atoms differ by 0.05 e or more.", "A Bader charge is not an oxidation state: in a salt it's usually smaller, and in an alloy it also counts how the atoms share the space.", "Our own script averages the atoms' charges, and gives any maximum of the density on a bond between two like atoms of a non-metal or metalloid to those atoms.", "The remaining notes are on the crystal's structure and ground state.", "In our tests on compounds of Rh, Ir, Pd, Pt or Au with oxygen or a halogen, the gap in r²SCAN was typically 30 to 50% narrower than HSE06's, which may itself be too wide."], "structure": {"cell": {"a": 5.419, "c": 6.669}, "sites": [["La", "1a", 0, 0, 0], ["La", "2d", "1/3", "2/3", 0.3372], ["Al", "2d", "1/3", "2/3", 0.8431], ["Rh", "1b", 0, 0, 0.5], ["O", "3e", 0.5, 0, 0], ["O", "6i", 0.1722, 0.8278, 0.6757]], "relaxed_in": "r²SCAN", "starting_structure": "a calculated one from the Alexandria database"}, "values": {"mean_charges_e": {"La": 2.15, "Al": 2.6, "Rh": 1.38, "O": -1.45}, "charges_of_unlike_sites_e": {"O1": -1.59, "O2": -1.38}, "mean_basin_volumes_Å3": {"La": 17.1, "Al": 3.0, "Rh": 10.4, "O": 11.3}}, "ground_state": {"method": "r²SCAN", "program": "our DFT code", "energy_above_hull_meV_per_atom": 43, "magnetic_order": "none"}, "run_times": {"this_property": ["Our DFT code, r²SCAN single point with Bader charges (15 atoms, 288 k-points): 20 s on 4 vCPUs (AMD EPYC)."]}}